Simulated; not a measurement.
{"formula": "ZnGa4As4S", "space_group": "R3m", "property": "refractive index and optical absorption", "method": {"name": "r²SCAN by independent particles, moved to HSE06's gap, without excitons, local fields, phonons or spin–orbit coupling", "program": "dft", "known_error": "In our tests on 54 crystals with direct gaps over 1.2 eV, it missed the refractive index measured below the gap by 3% on average, while Abbe numbers were about a quarter too high, and absorption near the edge was often only half the measured."}, "notes": ["The onsets share the error of HSE06's gap. In our tests on 150 semiconductors to which it gave 1 to 4 eV, HSE06 missed the measured gap by 0.3 eV on average, and was up to about 1 eV too narrow in ionic ones."], "caution": "Some of these results are doubtful; see the notes after them.", "values": {"refractive_index_at_long_wavelengths": 3.07, "electronic_permittivity": 9.43, "refractive_index_at_589_nm": 3.48, "refractive_index_at_589_nm_by_polarisation": {"across c": 3.48, "along c": 3.47}, "birefringence_at_long_wavelengths": 0.048, "birefringence_at_589_nm": 0.007, "abbe_number": null, "onset_of_direct_absorption_at_1_per_μm_eV": 1.55, "onset_above_band_gap_eV": 0.13, "onset_of_direct_absorption_at_10_per_μm_eV": 2.76, "direct_absorption_at_589_nm_per_μm": 3.7, "efficiency_of_an_ideal_solar_cell_0.5_μm_thick_by_direct_absorption_percent": 27.9}, "structure": {"cell": {"a": 3.977, "c": 48.605}, "sites": [["Zn", "3a", 0, 0, 0], ["Ga", "3a", 0, 0, 0.1994], ["Ga", "3a", 0, 0, 0.3978], ["Ga", "3a", 0, 0, 0.6003], ["Ga", "3a", 0, 0, 0.7985], ["As", "3a", 0, 0, 0.1486], ["As", "3a", 0, 0, 0.5495], ["As", "3a", 0, 0, 0.7477], ["As", "3a", 0, 0, 0.9505], ["S", "3a", 0, 0, 0.3501]], "relaxed_in": "r²SCAN", "starting_structure": "a calculated one, made by putting other elements into a structure from the Materials Project or the Crystallography Open Database and relaxing it with the learned potential PET-OMat"}, "ground_state": {"method": "r²SCAN", "program": "dft", "energy_above_hull_meV_per_atom": 22, "magnetic_order": "none"}, "notes_on_the_results": {"notes": ["Every transition is moved up by 0.39 eV, which makes the least direct gap 1.43 eV, as in HSE06. That is also its band gap.", "The transition across r²SCAN's least direct gap, at Γ, is allowed: its Kane energy 2|p|²/m is 7.91 eV, as a mean over polarisations (12 across c and 0.00 along c). That is summed over the 2 transitions within about 0.03 eV of the lowest.", "Some polarisation reaches 1 per μm at 1.48 eV, and at 1.78 eV all of them do, a spread of 0.30 eV. By axis, it is first reached at 1.48 eV across c and 1.78 eV along c.", "Up to 8 eV, the mean ε₂, smoothed, has peaks of 11 at 3.3 eV and 20 at 5.0 eV.", "Light of 589 nm lies above the direct gap, so the index there is the real part of a complex one, which we haven't tested and which can change fast with the wavelength. The mean index rises by 0.3004 from 656 to 486 nm, for an Abbe number of 8.3, which doesn't count, since the crystal absorbs at or near those wavelengths.", "Sunlight (AM1.5G) offers 31.8 mA/cm² above the band gap of 1.43 eV, of which a film 500 nm thick on a mirror, with no reflection at its front, absorbs 26.9. With only the radiative loss of a perfect absorber with that gap, a film's efficiency would be 27.9%.", "Spin–orbit coupling, which is left out, narrows the least direct gap by 0.12 eV, and may move the onsets by as much.", "The remaining notes are on the crystal's structure and ground state.", "At its size, the gap in r²SCAN is typically 20 to 40% too narrow, by our tests, and can be under half the real one."]}, "run_times": {"this_property": ["HSE06 single point with band energies (10 atoms, 100 k-points, bands at 2 k-points): 43 min on 16 vCPUs (AMD EPYC).", "r²SCAN single point with independent-particle optics, 2 runs (10 atoms, 100 k-points): 23 s (1 k-point for the optics, 15 empty bands) and 4.1 min (42 empty bands) on 4 vCPUs (Intel Xeon).", "Together these used 12 vCPU-hours."]}}